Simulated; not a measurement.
{"formula": "ScTiNi", "space_group": "Pnma", "property": "electric field gradients and quadrupole couplings", "method": {"name": "r²SCAN", "program": "our DFT code", "known_error": "In our tests on 74 crystals, 83 quadrupole couplings of various elements lay typically 10% from the measured ones, and within 25% four times in five, though small ones can be far off."}, "notes": ["The gradients are for atoms at rest. Vzz is the tensor's principal value of largest size. A coupling is the size of eQVzz/h, for the isotope's tabulated quadrupole moment Q (Stone, IAEA, INDC(NDS)-0833, 2021).", "The gradient at Ni is less sure than the known error says. In our repeats of gradients over 0.3 × 10²¹ V/m² that passed our other checks, our DFT code's and VASP's sizes differed by over a quarter at 17 of 48 sites of Ni and 12 of 44 of Ir, against 4% of all others."], "caution": "Some of these results are doubtful; see the notes after them.", "values": {"sites": {"Sc": {"Vzz_1e21_V_per_m2": -1.09, "asymmetry": 0.26, "Vzz_axis": "along a", "isotope": "45Sc", "quadrupole_coupling_size_MHz": 5.82, "highest_NQR_line_MHz": 1.24}, "Ti": {"Vzz_1e21_V_per_m2": 2.51, "asymmetry": 0.25, "isotope": "49Ti", "quadrupole_coupling_size_MHz": 15.0, "highest_NQR_line_MHz": 3.19}, "Ni": {"Vzz_1e21_V_per_m2": 5.73, "asymmetry": 0.15, "isotope": "61Ni", "quadrupole_coupling_size_MHz": 22.5, "highest_NQR_line_MHz": 11.3}}}, "structure": {"cell": {"a": 6.275, "b": 4.335, "c": 7.378}, "sites": [["Sc", "4c", 0.0196, 0.25, 0.1786], ["Ti", "4c", 0.1429, 0.25, 0.5826], ["Ni", "4c", 0.2711, 0.25, 0.9058]], "relaxed_in": "r²SCAN", "starting_structure": "a guess, made by putting other elements into another crystal's structure, and relaxing or resizing it with learned potentials"}, "ground_state": {"method": "r²SCAN", "program": "our DFT code", "energy_above_hull_meV_per_atom": 0, "magnetic_order": "none"}, "notes_on_the_results": {"notes": ["At Ti and Ni, a coarser mesh of k-points may change the gradient by up to a quarter, or by 0.04 × 10²¹ V/m² where it is small.", "The remaining notes are on the crystal's structure and ground state.", "Learned potentials relaxed some other structures of this formula and put them higher, and DFT didn't calculate them, so one may still be lower."]}, "run_times": {"this_property": ["Our DFT code, r²SCAN single point with electric field gradients, 2 runs (12 atoms): 14 s (450 k-points) and 20 s (924 k-points) on 16 vCPUs (AMD EPYC)."]}}